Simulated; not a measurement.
{"formula": "Sr2TiO3F2", "space_group": "P4/nmm", "property": "point defect", "of": {"defect": "F on O's site", "site": ["O", "4f", 0.75, 0.25, 0.2948]}, "method": {"name": "r²SCAN supercell at one k-point, searched from several starting structures in PBEsol, corrected for its size, and set against HSE06's band edges", "program": "VASP 6.6.1, with our DFT code for the band edges and the permittivity, and pydefect 0.10.1 for the correction"}, "notes": ["Only the nearest neighbours are listed, so longer bonds may be left out. In such a compound of Ti, HSE06's gap may be too wide as well as too narrow, and the levels' depths err with it. The edges' error also passes into the formation energies of charged states, and of those with a shallow or localised carrier.", "The remaining notes are on the crystal's structure and ground state.", "The gap in r²SCAN is typically 20 to 30% too narrow, by our tests."], "caution": "Some of these results are doubtful; see the notes after them.", "values": {"host_band_gap_eV": 3.96, "stable_charges": [1, 0], "further_charges_may_be_stable": true, "transition_levels": [{"charges": "+1/0", "above_valence_band_eV": 3.26, "below_conduction_band_eV": 0.7, "kind": "electron localised at the defect"}], "formation_energy_with_fermi_level_at_valence_band_top_eV": {"+1": -2.72, "0": 0.54}, "formation_energy_with_fermi_level_in_mid_gap_eV": -0.74, "growth_for_these_energies": {"favours_the_defect": "most", "chemical_potentials_from_elements_at_0_K_eV": {"F": -5.18, "O": -4.65}, "in_equilibrium_with": ["the phases into which the crystal would decompose, in its place", "solid SrF₂ from the Materials Project", "solid SrTiO₃ from the Materials Project", "solid TiO from the Materials Project"]}, "opposite_growth": {"chemical_potentials_from_elements_at_0_K_eV": {"F": -3.8, "O": -1.1}, "in_equilibrium_with": ["the phases into which the crystal would decompose, in its place", "O₂ gas at 1000 K and 1 bar", "solid SrF₂ from the Materials Project", "solid SrTiO₃ from the Materials Project", "solid Sr₄Ti₃O₁₀ from the Materials Project"], "adds_to_formation_energy_eV": 2.17}, "unpaired_electrons": {"+1": 0, "0": 1}, "capture_of_a_carrier": {"charge_before": 0, "captures": "hole", "zero_phonon_line_eV": 3.26, "relaxation_energy_eV": 0.96, "mean_phonon_energy_meV": 76, "huang_rhys_factor": 12.6, "classical_barrier_to_nonradiative_capture_eV": 1.37, "emission_peak_if_radiative_eV": 2.3, "emission_width_at_300_K_eV": 0.67}}, "structure": {"origin_choice": 2, "cell": {"a": 3.778, "c": 15.694}, "sites": [["Sr", "2c", 0.25, 0.25, 0.0967], ["Sr", "2c", 0.25, 0.25, 0.3966], ["Ti", "2c", 0.25, 0.25, 0.7372], ["O", "2c", 0.25, 0.25, 0.8484], ["O", "4f", 0.75, 0.25, 0.2948], ["F", "2a", 0.75, 0.25, 0], ["F", "2c", 0.25, 0.25, 0.5566]], "relaxed_in": "r²SCAN", "starting_structure": "a calculated one from the Materials Cloud three-dimensional crystals database, as copied in the data set Massive Atomic Diversity"}, "ground_state": {"method": "r²SCAN", "program": "our DFT code", "energy_above_hull_meV_per_atom": 75, "magnetic_order": "none"}, "notes_on_the_results": {"notes": ["Charges from +1 to −1 were calculated, in a supercell of 128 atoms whose images lie 10.7 Å apart. There, at one mean-value k-point, away from Γ, VASP relaxed ten defect structures with PBEsol, and then, with r²SCAN, the best at each charge that the defect held. A relaxation stops, often at its first step in the second functional, once it is predicted to gain under 4 meV more in the first or 8 meV in the second, and that gain is counted. One that runs out of steps may have up to 50 meV left. The size correction (after Kumagai and Oba) uses a static permittivity of 10 to 22 by axis. Of two sites it is on the one that is lowest at a charge of +1, by 0.32 eV in PBEsol. Its other charges were started only there, and on another site its levels may differ.", "Aligned by the mean electrostatic potential, HSE06's valence-band top lies 0.73 eV below r²SCAN's, and its conduction-band bottom 0.52 eV above r²SCAN's, whose gap is 2.70 eV with the supercell's settings. Unless it is said below, a deep level stays put while those edges move, so its depth changes by that edge's shift.", "At the level (+1/0) the electron is localised on a single Ti (one with 1 F and 4 O neighbours). Its energy is taken from the orbital that it fills, in the distorted cell with that orbital empty, since r²SCAN would spread it out, and moves with the conduction-band bottom from r²SCAN to HSE06. It isn't known whether the defect can turn negative, since no starting structure put a second electron into the first one's distortion.", "At a charge of +1, it has 2 Ti at 2.10 Å and 2 Sr at 2.52 Å, where O had 2 Ti at 1.95 Å and 2 Sr at 2.47 Å. At a charge of 0 the defect has the localised electron. 73% of its orbital is on one Ti. The Ti's 4 bonds to O, of 1.74 to 1.93 Å, lengthen by between 0.02 and 0.10 Å, and its bond to F, of 2.10 Å, shortens by 0.01 Å.", "These energies put the crystal 75 meV per atom above its competing phases of other formulas, so it is taken as level with them, which narrows the chemical potentials' range or fixes them.", "At a charge of 0 the defect can capture a hole from the valence-band top, which frees 3.26 eV. The atoms then move, by 1.7 amu^½ Å in mass-weighted distance, and give 0.96 eV to phonons, so the emission peaks at 2.30 eV. Of that relaxation, 0.36 eV is the correction for the cell's size, mostly for the ions' polarisation beyond it. The motion and its forces are only those within the cell. By the forces that set off that motion, the phonons' mean energy is 76 meV, and so the Huang–Rhys factor is 13. That makes the band 0.64 eV wide at half its height in the cold, and 0.67 eV at 300 K. The two states' parabolas cross 1.4 eV up, which is the classical barrier to capture without light. Any error in HSE06's gap passes into these energies. Stiff modes rule the phonons' mean energy, so the Huang–Rhys factor is a lower bound. The hole is taken from its band's edge, though by this method it first traps itself in this crystal, by 0.42 eV, which would lower the zero-phonon line by as much. In our tests in GaN, this method's emission peaks were 0.15 to 0.9 eV too low.", "At a charge of −1 the extra electrons spread widely from each of the search's usual starting structures that settled in PBEsol, whose conduction band lies too low. So three distorted starting structures were relaxed again at a k-point where that band lies 0.53 eV higher. None gave a settled structure with those electrons localised in the gap. A DX centre isn't ruled out.", "Whether the perfect crystal traps an electron as deeply isn't known.", "F₂ and O₂ are taken as no richer than at 1000 K and 1 bar, and all else is at 0 K. With the Fermi level less than 2.72 eV above the valence-band top its energy is below zero, so it would form until it had pushed the Fermi level back. No growth is in equilibrium with so unstable a crystal. Its own atoms' chemical potentials are on average 0.07 eV higher than those that are used, and one element's may be many times that, which would shift the formation energies, but not the levels."], "on_the_method": {"known_error": "This sort of defect wasn't checked systematically, but donors' levels deeper than 0.1 eV were 0.4 eV from measured ones on average, and anion vacancies' 0.6 eV; formation energies were 0.5 eV off for Schottky and Frenkel pairs, nearly all in halides, and a like calculation of neutral oxygen vacancies was 0.8 eV off."}}, "run_times": {"this_property": ["Our DFT code, r²SCAN single point (16 atoms, 36 k-points): 7 s on 4 vCPUs (AMD EPYC).", "Our DFT code, HSE06 single point with band energies (16 atoms, 36 k-points, bands at 2 k-points): 45 s on 16 vCPUs (AMD EPYC).", "Our DFT code, r²SCAN single point with band energies (16 atoms, 98 k-points, bands at 4 k-points): 12 s on 4 vCPUs (AMD EPYC).", "Our DFT code, r²SCAN DFPT Γ-point phonons, permittivity and Born charges with their ground state (16 atoms, 36 k-points, further k-points of its own for the field's response): 26 s on 16 vCPUs (AMD EPYC).", "pydefect, finite-size charge corrections, 13 runs: 2 to 4 s each on 4 vCPUs, summing to 36 s.", "Its runs, timed or not, include those on the perfect crystal, and any on an element, but not those behind its hull of competing phases."]}}